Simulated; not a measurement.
{"series": "Core levels after a step on β-Si₃N₄(0001) with 6.0 NH₂ and 6.0 NH per nm²: RuL₂ binds at N–H and loses L as HL", "what_changes": "the ligand L", "about": "These values are gathered from the members' own records, and the series may have further members that aren't given here. A pair of members is compared in the methods that have both. The methods disagree on it if two put it in opposite orders, each by more than any stated margin, and it's otherwise too close to tell if one is within that margin. Signs are counted likewise. A percentage is null where the mean size is within the margin. Agreement between methods doesn't show that they're right.", "quantities": [{"quantity": "Ru 3d5/2 binding energy from the clean face's vacuum level, in eV", "methods_and_checks": ["Plane-wave PAW DFT in VASP 6.6.1, as the difference of total energies with and without a core hole, corrected on a surface for the hole's periodic images. Each functional takes the same structure, which r²SCAN+rVV10 in our DFT code relaxed, mostly from a learned potential's proposal. Each element's binding energies are tied to one measured line, so the functionals' agreement on their size shows little, and it's their changes between members that test them. The runs have a frozen core, and on our test molecules r²SCAN's 2p shifts of Al, Si, P and S were on average 6 to 7% larger than all-electron PySCF's, by up to 0.6 eV, and some metals' were off by as large a share or more. A small shift whose initial- and final-state parts nearly cancel can be off by a larger one. A member with unlike atoms of an element gives the sort that its note names. Unless the quantity names an element, that atom can be of another element from one member to the next, as the one that binds comes first. Outside metals each face has its own zero, its vacuum level, so a change of binding energy between faces includes that of their potentials, and spectra wouldn't show it as it stands. Members can differ in their site and coverage, and their own records have the known errors."], "members": [{"member": "Cp", "note": "3d5/2 of Ru in C5H5Ru, bonded to 5 C, and to 2 N of the surface; its sort is unchecked against measurements", "r²SCAN": 284.35, "HSE06": 284.46, "PBEsol": 284.18}, {"member": "EtCp", "note": "3d5/2 of Ru in C7H9Ru, bonded to 5 C, and to 2 N of the surface; its sort is unchecked against measurements", "r²SCAN": 284.23, "HSE06": 284.34, "PBEsol": 284.07}], "agreement": {"margin": 0.1, "all methods": {"on_each_member's_sign": {"agree": 2, "disagree": 0}, "on_each_pair's_order": {"agree": 1, "disagree": 0}}, "HSE06 against r²SCAN": {"on_each_member's_sign": {"agree": 2, "disagree": 0}, "on_each_pair's_order": {"agree": 1, "disagree": 0}, "mean_difference": 0.11, "mean_absolute_difference_as_percent_of_the_mean_size": 0.0, "mean_absolute_difference_in_changes_between_members_as_percent_of_their_mean_size": 0.0}, "PBEsol against r²SCAN": {"on_each_member's_sign": {"agree": 2, "disagree": 0}, "on_each_pair's_order": {"agree": 1, "disagree": 0}, "mean_difference": -0.165, "mean_absolute_difference_as_percent_of_the_mean_size": 0.1, "mean_absolute_difference_in_changes_between_members_as_percent_of_their_mean_size": 8.3}}}, {"quantity": "C 1s binding energy from the clean face's vacuum level, in eV", "methods_and_checks": ["Plane-wave PAW DFT in VASP 6.6.1, as the difference of total energies with and without a core hole, corrected on a surface for the hole's periodic images. Each functional takes the same structure, which r²SCAN+rVV10 in our DFT code relaxed, mostly from a learned potential's proposal. Each element's binding energies are tied to one measured line, so the functionals' agreement on their size shows little, and it's their changes between members that test them. The runs have a frozen core, and on our test molecules r²SCAN's 2p shifts of Al, Si, P and S were on average 6 to 7% larger than all-electron PySCF's, by up to 0.6 eV, and some metals' were off by as large a share or more. A small shift whose initial- and final-state parts nearly cancel can be off by a larger one. A member with unlike atoms of an element gives the sort that its note names. Unless the quantity names an element, that atom can be of another element from one member to the next, as the one that binds comes first. Outside metals each face has its own zero, its vacuum level, so a change of binding energy between faces includes that of their potentials, and spectra wouldn't show it as it stands. Members can differ in their site and coverage, and their own records have the known errors."], "members": [{"member": "Cp", "note": "1s of C in C5H5Ru, bonded to H, 2 C and Ru; its sort is unchecked against measurements", "r²SCAN": 288.94, "HSE06": 289.09, "PBEsol": 288.98}, {"member": "EtCp", "note": "1s of C in C7H9Ru, bonded to H, 2 C and Ru; its sort is unchecked against measurements", "r²SCAN": 288.61, "HSE06": 288.77, "PBEsol": 288.68}], "agreement": {"margin": 0.1, "all methods": {"on_each_member's_sign": {"agree": 2, "disagree": 0}, "on_each_pair's_order": {"agree": 1, "disagree": 0}}, "HSE06 against r²SCAN": {"on_each_member's_sign": {"agree": 2, "disagree": 0}, "on_each_pair's_order": {"agree": 1, "disagree": 0}, "mean_difference": 0.155, "mean_absolute_difference_as_percent_of_the_mean_size": 0.1, "mean_absolute_difference_in_changes_between_members_as_percent_of_their_mean_size": 3.0}, "PBEsol against r²SCAN": {"on_each_member's_sign": {"agree": 2, "disagree": 0}, "on_each_pair's_order": {"agree": 1, "disagree": 0}, "mean_difference": 0.055, "mean_absolute_difference_as_percent_of_the_mean_size": 0.0, "mean_absolute_difference_in_changes_between_members_as_percent_of_their_mean_size": 9.1}}}, {"quantity": "shift from the substrate's own line, of a surface atom that the species has changed, in eV", "methods_and_checks": ["Plane-wave PAW DFT in VASP 6.6.1, as the difference of total energies with and without a core hole, corrected on a surface for the hole's periodic images. Each functional takes the same structure, which r²SCAN+rVV10 in our DFT code relaxed, mostly from a learned potential's proposal. Each element's binding energies are tied to one measured line, so the functionals' agreement on their size shows little, and it's their changes between members that test them. The runs have a frozen core, and on our test molecules r²SCAN's 2p shifts of Al, Si, P and S were on average 6 to 7% larger than all-electron PySCF's, by up to 0.6 eV, and some metals' were off by as large a share or more. A small shift whose initial- and final-state parts nearly cancel can be off by a larger one. A member with unlike atoms of an element gives the sort that its note names. Unless the quantity names an element, that atom can be of another element from one member to the next, as the one that binds comes first. Outside metals each face has its own zero, its vacuum level, so a change of binding energy between faces includes that of their potentials, and spectra wouldn't show it as it stands. Members can differ in their site and coverage, and their own records have the known errors."], "members": [{"member": "Cp", "note": "1s of surface N bonded to H and Si, and to Ru of the species; its sort is unchecked against measurements", "r²SCAN": 0.22, "HSE06": 0.18, "PBEsol": 0.32}, {"member": "EtCp", "note": "1s of surface N bonded to H and Si, and to Ru of the species; its sort is unchecked against measurements", "r²SCAN": 0.16, "HSE06": 0.13, "PBEsol": 0.27}], "agreement": {"margin": 0.1, "all methods": {"on_each_member's_sign": {"agree": 2, "disagree": 0}, "on_each_pair's_order": {"agree": 0, "disagree": 0, "too_close_to_tell": 1}}, "HSE06 against r²SCAN": {"on_each_member's_sign": {"agree": 2, "disagree": 0}, "on_each_pair's_order": {"agree": 0, "disagree": 0, "too_close_to_tell": 1}, "mean_difference": -0.035, "mean_absolute_difference_as_percent_of_the_mean_size": 18.4, "mean_absolute_difference_in_changes_between_members_as_percent_of_their_mean_size": null}, "PBEsol against r²SCAN": {"on_each_member's_sign": {"agree": 2, "disagree": 0}, "on_each_pair's_order": {"agree": 0, "disagree": 0, "too_close_to_tell": 1}, "mean_difference": 0.105, "mean_absolute_difference_as_percent_of_the_mean_size": 55.3, "mean_absolute_difference_in_changes_between_members_as_percent_of_their_mean_size": null}}}]}